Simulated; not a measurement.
{"formula": "ZrPd6Zn", "space_group": "P4/mmm", "property": "electric field gradients and quadrupole couplings", "method": {"name": "r²SCAN", "program": "our DFT code", "known_error": "In our tests on 74 crystals, 83 quadrupole couplings of various elements lay typically 10% from the measured ones, and within 25% four times in five, though small ones can be far off."}, "notes": ["The gradients are for atoms at rest. Vzz is the tensor's principal value of largest size. A coupling is the size of eQVzz/h, for the isotope's tabulated quadrupole moment Q (Stone, IAEA, INDC(NDS)-0833, 2021). A site's number counts its element's sites in the structure's order."], "caution": "Some of these results are doubtful; see the notes after them.", "values": {"sites": {"Zr": {"Vzz_1e21_V_per_m2": -1.01, "asymmetry": 0.0, "isotope": "91Zr", "quadrupole_coupling_size_MHz": 4.28, "highest_NQR_line_MHz": 1.28}, "Pd1": {"Vzz_1e21_V_per_m2": -12.1, "asymmetry": 0.0, "isotope": "105Pd", "quadrupole_coupling_size_MHz": 193, "highest_NQR_line_MHz": 57.9}, "Pd2": {"Vzz_1e21_V_per_m2": -1.97, "asymmetry": 0.0, "isotope": "105Pd", "quadrupole_coupling_size_MHz": 31.4, "highest_NQR_line_MHz": 9.43}, "Pd3": {"Vzz_1e21_V_per_m2": -5.85, "asymmetry": 0.07, "isotope": "105Pd", "quadrupole_coupling_size_MHz": 93.4, "highest_NQR_line_MHz": 28.0}, "Zn": {"Vzz_1e21_V_per_m2": 0.26, "asymmetry": 0.0, "Vzz_axis": "along c", "isotope": "67Zn", "quadrupole_coupling_size_MHz": 0.78, "highest_NQR_line_MHz": 0.234}}}, "structure": {"cell": {"a": 3.963, "c": 7.79}, "sites": [["Zr", "1a", 0, 0, 0], ["Pd", "1c", 0.5, 0.5, 0], ["Pd", "1d", 0.5, 0.5, 0.5], ["Pd", "4i", 0, 0.5, 0.2556], ["Zn", "1b", 0, 0, 0.5]], "relaxed_in": "r²SCAN", "starting_structure": "a guess, made by putting other elements into a known structure and scaling its cell"}, "ground_state": {"method": "r²SCAN", "program": "our DFT code", "energy_above_hull_meV_per_atom": 9, "magnetic_order": "none"}, "notes_on_the_results": {"notes": ["The gradient at Pd1, Pd2 and Pd3 is what is left of large parts that cancel. In our repeats of gradients over 0.3 × 10²¹ V/m² that passed our other checks, our DFT code's and VASP's sizes differed by over a quarter at 3 of 36 sites of Pd and 12 of 55 of Pt.", "At Zr, Pd1, Pd2 and Pd3, a coarser mesh of k-points may change the gradient by up to a quarter, or by 0.04 × 10²¹ V/m² where it is small."]}, "run_times": {"this_property": ["Our DFT code, r²SCAN single point with electric field gradients (8 atoms, 3,150 k-points): 15 s on 16 vCPUs (AMD EPYC).", "Our DFT code, r²SCAN single point with electric field gradients (8 atoms, 1,536 k-points): 36 s on 4 vCPUs (Intel Xeon).", "Together these used 6.4 vCPU-minutes."]}}